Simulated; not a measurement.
{"property": "capture of carriers at a defect's level", "host": "4H-SiC", "formula": "SiC", "space_group": "P6_3mc", "defect": "B on a site of C next to S on a site of C", "symbol": "B_C–S_C", "level": "(+1/0)", "lies_on": "the hexagonal site of C and the quasi-cubic site of C", "series": ["Capture at the levels of B_C–S_C in 4H-SiC", "Capture at the (+1/0) level of B_C in 4H-SiC, alone and with a neighbouring defect", "Capture at the (+1/0) level of S_C in 4H-SiC, alone and with a neighbouring defect"], "method": "Every value is calculated by DFT, and not measured, in our plane-wave PAW DFT code. Each is under its method's name: the screened hybrid HSE06; DD-r²SCAN, which is r²SCAN with a share of 1/ε∞ = 0.151 of unscreened exact exchange; the middle-range hybrid HISS; or plain r²SCAN, whose gap is too narrow. The cell has 160 sites, on r²SCAN's lattice, with a shifted 2×2×2 k-mesh and smooth cutoffs centred on 390 eV (HSE06, DD-r²SCAN, HISS and r²SCAN). Each charge's start came from a search of many sites, shapes and spins in r²SCAN and HSE06, on an earlier build. HSE06 relaxed those starts. To find two states that a downhill path joins, one charge's structure is then given the other charge and relaxed. Each method relaxed both states at those spins, and followed each along the line through the minima, with closed shells kept unpolarised. Lower electronic states were searched for at both minima's structures, and not at the other points. The points take a looser SCF tolerance than the default, which moved a test's energy by under 0.2 meV. Where the carrier leaves its orbital on the defect, the difference of the two curves is extended as a straight line. Levels have Kumagai and Oba's correction (Phys. Rev. B 89, 195205), and count from that method's own band edges. The ions beyond the cell are added, as a second vibration that a point charge displaces, to the relaxation energies, Huang–Rhys factors, light, barriers and cross-sections. Cross-sections follow Alkauskas, Yan and Van de Walle (Phys. Rev. B 90, 075202), on each method's anharmonic curves. All take HSE06's electron–phonon coupling with the bands within 26 meV of the edge, uncorrected for the cell's charge, and a point charge's Sommerfeld factor at HSE06's harmonic mean mass. That analysis is by our own code. There is no spin–orbit coupling, dispersion term, vibrational entropy or narrowing of the gap by vibrations.", "lab_check": {"result": "This kind missed most of the marks that were set before it was compared with measurements. Only its levels passed. The figures are HSE06's, mostly for Si, Ge and GaN, and no gate oxide or silicon nitride was checked.", "levels": "Passed in HSE06 and DD-r²SCAN, and missed in the other two. 55 of 57 were found, and missed by 0.13 eV on average (10% of the gap), and by up to 0.67. DD-r²SCAN's missed by 0.13, HISS's by 0.18 and r²SCAN's by 0.28. Differences within a host missed by 0.14 eV, which is 90% of their mean size, though those over 0.2 eV had the right sign in 93% of pairs. The only three in oxides (Ga₂O₃ and ZnO) were all about 0.4 eV too shallow (34 to 71% of their depth). HSE06's gaps of GaN and AlN are 8% too narrow, and the other hybrids' 5 to 16% too wide. Oxides' gaps may be further off.", "relaxation_energies": "Missed. 20 were too large by 0.17 eV on average (53% of the measured mean), as an offset and not a factor, and the other hybrids' were larger still. In GaN about 0.07 eV of that comes from how the measured ones are defined. Changes within a host were good to 28%, and those over 0.1 eV had the right sign in 96% of pairs. Ten phonon energies were 37% too low, largely as they leave out the ions beyond the cell.", "light": "Missed. All 16 energies were too low, by 0.45 eV on average (17%; DD-r²SCAN's missed by 12% and HISS's by 11%) and by up to 1.3 in ZnO, though changes over 0.2 eV within a host all had the right sign. Ten widths in GaN were within 11% on average, but their order was unreliable.", "cross_sections": "Missed badly. 30 of 44 got a value. The 16 that release under three times their relaxation energy were off by a median factor of 10, and by up to 10⁵. The other 14 were off by a median factor of about 6,000, and by up to 10¹⁰ or more, nearly all too low, as were all 7 at attractive centres.", "barriers": "Missed. The cross-sections' own had a value for only 11, which missed by 0.02 eV on average, or as much as their size. Of the 16 classical barriers on the curves, 8 were under 0.1 eV, and the rest were 0.12 to 2.3 eV. So a high barrier or a small cross-section here doesn't show that the real capture is slow."}, "known_error": "A random sample, of 69 levels of 25 defects, was repeated in HSE06 in a cell about twice as large, at one k-point. In gaps over 2 eV the levels moved by 0.3% of the gap on average, the relaxation energies by 1.5% of their mean and the barriers by 5% of theirs. In narrower gaps those were 1.3%, 7% and 27%, the last mostly in a few cases. Cross-sections typically moved under twofold, but at worst by over 10⁵ (in Ge). By the later, fuller set of those repeats, about one in nine distances between the minima, and one in seven Huang–Rhys factors, moved by 10% or more. Searching 26 crossings in all coordinates changed their barriers by about 20% of their mean, and lowered 5 by over 0.1 eV. In a small cell, VASP's HSE06 repeated 172 sums of the two relaxation energies to 0.3% of their mean in the wider gaps, and to 0.5% in the narrower. In one more it ended in another electronic state, and was 55% higher. A barrier that rests on an extended curve is rough. Searching 61 defects again, with three times the random moves, found a lower state at 7 of their 183 stable charges (4%).", "definitions": "Q is the mass-weighted distance along the straight line from the higher charge's minimum (x = 0) to the lower's (x = 1). A charge's relaxation energy is its energy at the other's structure above its own minimum. Its phonon energy is from the cell's curvature along Q about that minimum, and its Huang–Rhys factor counts the phonons in its relaxation. A barrier on the curves is the least classical energy at which the two states meet, with the carrier at its band's edge. Tunnelling or a crossing off the line can make a real activation energy far lower, and a repulsive centre's field adds to it. Marcus's is (released − λ)²/4λ, for the mean relaxation energy λ, where the two are within twofold. A capture is inverted if it releases more than the final charge's relaxation energy. Light's energies are vertical ones, between the level and that band's edge. They're given where they lie in the gap and both charges keep the carrier on the defect, and don't show that it glows. A width is at half height, for a Gaussian. It takes one vibration along the line for all those in the cell, and so is narrower than they would give wherever soft and stiff ones both take part. A cross-section is for direct capture by many phonons alone, into one final structure, and is the coefficient over √(3kT/m), with the density-of-states mass. It leaves out capture through excited or hydrogen-like states, other vibrations, Auger capture and light, so a real one can be far larger. The carrier is taken to be in its band, though many oxides trap holes by themselves. A host's atom between the sites, with an empty site beside it, has sometimes just swung aside by about 1 Å, with its bonds whole. A small v is a vacancy.", "notes_with_values_in_HSE06_unless_they_name_another_method": ["Some of these results are doubtful; see the notes after them."], "band_gap_eV": {"HSE06": 3.14, "DD-r²SCAN": 3.5, "HISS": 3.68, "r²SCAN": 2.61}, "level_above_valence_band_eV": {"HSE06": 2.91, "DD-r²SCAN": 3.01, "HISS": 3.33, "r²SCAN": 2.41}, "distance_between_the_minima_u½Å": {"HSE06": 1.23, "DD-r²SCAN": 1.36, "HISS": 1.37, "r²SCAN": 1.23}, "longest_move_of_an_atom_Å": {"HSE06": 0.2, "DD-r²SCAN": 0.22, "HISS": 0.22, "r²SCAN": 0.19}, "part_of_each_relaxation_energy_from_ions_beyond_the_cell_eV": 0.09, "states": [{"charge": 1, "net_spin_μB": 0, "structure_in_HSE06": "One S lies on a 4-fold site of C, with 4 Si at 2.17 to 2.21 Å. One B lies on a 4-fold site of C, with 4 Si at 1.87 to 1.92 Å. Those two atoms are 3.13 Å apart.", "relaxation_energy_eV": {"HSE06": 0.59, "DD-r²SCAN": 0.74, "HISS": 0.78, "r²SCAN": 0.6}, "phonon_energy_meV": {"HSE06": 54, "DD-r²SCAN": 56, "HISS": 57, "r²SCAN": 54}, "Huang_Rhys_factor": {"HSE06": 10.0, "DD-r²SCAN": 12.0, "HISS": 13.0, "r²SCAN": 10.0}}, {"charge": 0, "net_spin_μB": 1, "structure_in_HSE06": "One S lies on a 4-fold site of C, with 4 Si at 2.16 to 2.30 Å. One B lies on a 4-fold site of C, with 4 Si at 1.87 to 1.92 Å. Those two atoms are 3.17 Å apart.", "relaxation_is_a_rough_one_from_an_extended_curve_in": "HSE06, DD-r²SCAN, HISS and r²SCAN", "relaxation_energy_eV": {"HSE06": 0.25, "DD-r²SCAN": 0.42, "HISS": 0.52, "r²SCAN": 0.28}, "phonon_energy_meV": {"HSE06": 39, "DD-r²SCAN": 46, "HISS": 46, "r²SCAN": 41}, "Huang_Rhys_factor": {"HSE06": 4.9, "DD-r²SCAN": 8.0, "HISS": 10.0, "r²SCAN": 5.5}}], "electron_capture": {"reaction": "B_C–S_C(+1) + e⁻ → B_C–S_C(0)", "centre": "attractive", "energy_released_eV": {"HSE06": 0.23, "DD-r²SCAN": 0.49, "HISS": 0.35, "r²SCAN": 0.19}, "barrier_rests_on_an_extended_curve_in": "HSE06, DD-r²SCAN, HISS and r²SCAN", "barrier_on_the_curves_eV": {"HSE06": 0.0, "DD-r²SCAN": 0.0, "HISS": 0.02, "r²SCAN": 0.01}, "Marcus's_barrier_eV": {"DD-r²SCAN": 0.0, "HISS": 0.03}, "absorbed_light_that_frees_the_carrier_eV": {"HSE06": 0.82, "DD-r²SCAN": 1.23, "HISS": 1.13, "r²SCAN": 0.8}, "doubts_on_the_cross_section": "A value over 1.2e-13 cm² passes what s-wave scattering allows at 300 K, so it only shows that the capture is very fast.", "direct_multiphonon_cross_section_at_300_K_cm²": {"HSE06": 6e-13, "DD-r²SCAN": 5.4e-13, "HISS": 2.9e-13, "r²SCAN": 4.8e-13}, "its_range_among_the_hybrids_in_decades": 0.3, "in_HSE06": {"coupling_eV_per_u½Å": 0.13, "coupling_taken_at": "B_C–S_C(0)", "Sommerfeld_factor_at_300_K": 9.5, "coefficient_at_300_K_cm³_per_s": 1.2e-05, "cross_section_cm²": {"150 K": 1.2e-12, "450 K": 3.7e-13}, "its_activation_energy_near_300_K_eV": -0.03}}, "hole_capture": {"reaction": "B_C–S_C(0) + h⁺ → B_C–S_C(+1)", "centre": "neutral", "energy_released_eV": {"HSE06": 2.91, "DD-r²SCAN": 3.01, "HISS": 3.33, "r²SCAN": 2.41}, "Marcus's_barrier_eV": {"DD-r²SCAN": "over 2.5", "HISS": "over 2.5"}, "emitted_light_eV": {"HSE06": 2.32, "DD-r²SCAN": 2.27, "HISS": 2.55, "r²SCAN": 1.81}, "its_width_at_0_K_eV": {"HSE06": 0.5, "DD-r²SCAN": 0.53, "HISS": 0.54, "r²SCAN": 0.5}, "doubts_on_the_cross_section": "In HSE06 the capture releases over three times its relaxation energy, where one vibration gives far too little, and other routes usually take over.", "direct_multiphonon_cross_section_at_300_K_cm²": {"HSE06": "under 1e-24", "DD-r²SCAN": "under 1e-24", "HISS": "under 1e-24", "r²SCAN": 2.2e-24}, "in_HSE06": {"coupling_eV_per_u½Å": 0.012, "coupling_taken_at": "B_C–S_C(0)", "Sommerfeld_factor_at_300_K": 1.0}}, "agreement_between_methods": {"the_level_lies": {"in the gap's upper half": "HSE06, DD-r²SCAN, HISS and r²SCAN"}, "the_lower_barrier_on_the_curves_is": {"the electron's": "HSE06, DD-r²SCAN, HISS and r²SCAN"}, "the_electron's_capture_is": {"not inverted": "HSE06, HISS and r²SCAN", "inverted": "DD-r²SCAN"}, "the_hole's_capture_is": {"inverted": "HSE06, DD-r²SCAN, HISS and r²SCAN"}, "range_of_λ_among_the_hybrids_as_percent_of_its_mean": 41}, "atoms_in_HSE06": {"orbital_that_takes_the_carrier": "By Löwdin's projections at x = 0.5 and one k-point, which can make like atoms differ, it has 18% on Si5 (mostly p), and 26% on the half of the atoms that is furthest from the defect.", "bonds_and_near_distances_that_change_most_Å_from_+1_to_0": ["Si5–S1 2.166 → 2.301", "Si12–C4 1.875 → 1.905", "Si10–C2 1.862 → 1.888", "Si11–C3 1.864 → 1.891", "C1–Si9 1.897 → 1.874", "C1–Si8 1.897 → 1.874"], "columns": "atom | place at x = 0, in Å from the defect's middle | move to x = 1, in Å | moments at x = 0 and 1, in μB | Bader charges likewise", "nearest_atoms": ["S1 | -0.79 0.46 1.27 | 0.00 0.05 0.03 | 0.00 0.03 | -1.64 -1.61", "B1 | 0.79 -0.46 -1.27 | 0.00 0.00 0.00 | 0.00 0.00 | -2.85 -2.85", "Si1 | -0.80 0.46 -0.94 | 0.00 0.00 0.04 | 0.00 0.00 | 2.65 2.65", "Si2 | 0.76 -2.25 -0.63 | 0.00 0.00 0.00 | 0.00 0.00 | 2.71 2.71", "Si3 | 2.34 0.47 -0.63 | 0.00 0.00 0.00 | 0.00 0.00 | 2.71 2.71", "Si4 | 0.77 -0.45 -3.20 | 0.00 0.00 0.00 | 0.00 0.00 | 2.73 2.72", "Si5 | -0.78 2.50 2.00 | 0.00 0.18 0.07 | 0.00 0.20 | 2.85 2.56", "Si6 | -2.56 -0.57 2.00 | 0.02 0.01 -0.01 | 0.00 0.01 | 2.85 2.85", "Si7 | 1.00 -0.58 1.98 | -0.02 0.01 -0.01 | 0.00 0.01 | 2.84 2.84", "C1 | -0.78 2.25 3.82 | 0.00 -0.02 0.03 | 0.00 0.03 | -2.86 -2.92", "Si8 | -2.33 1.35 4.43 | 0.01 -0.01 0.00 | 0.00 0.02 | 2.86 2.86", "Si9 | 0.78 1.34 4.43 | -0.01 -0.01 0.00 | 0.00 0.02 | 2.86 2.86", "Si10 | -2.33 4.92 1.90 | 0.03 -0.02 0.01 | 0.00 0.06 | 2.87 2.84", "Si11 | 0.78 4.93 1.90 | -0.03 -0.02 0.01 | 0.00 0.06 | 2.87 2.84", "Si12 | -0.78 4.03 4.45 | 0.00 -0.01 -0.04 | 0.00 0.07 | 2.85 2.83", "C2 | -3.86 5.77 1.27 | 0.01 0.00 0.00 | 0.00 0.01 | -2.86 -2.86", "C3 | 2.31 5.79 1.27 | -0.01 0.00 0.00 | 0.00 0.01 | -2.86 -2.86", "C4 | -0.78 4.01 6.33 | 0.00 0.00 -0.01 | 0.00 0.01 | -2.86 -2.86"]}, "curves_in_HSE06": {"columns": "x | Q in u½Å | the cell's energy in eV above its own minimum, of B_C–S_C(+1) | of B_C–S_C(0). Brackets mark a point that the curve leaves out, as one charge's electrons are changing their state there or before it, and a dash one that wasn't obtained.", "points": ["-2.10 | -2.58 | 2.616 | (2.752)", "-1.57 | -1.93 | 1.413 | (1.573)", "-1.05 | -1.29 | 0.611 | (0.788)", "-0.52 | -0.64 | 0.146 | (0.326)", "0.00 | 0.00 | 0.000 | (0.134)", "0.25 | 0.31 | 0.033 | 0.091", "0.50 | 0.62 | 0.129 | 0.050", "0.75 | 0.92 | 0.288 | 0.015", "1.00 | 1.23 | 0.506 | 0.000", "1.80 | 2.21 | 1.585 | 0.230", "2.25 | 2.77 | 2.451 | 0.625", "2.80 | 3.45 | 3.748 | 1.418", "3.36 | 4.13 | 5.353 | 2.618"]}, "host_crystal": {"primitive_cell_Å": ["3.0779 0.0000 0.0000", "-1.5390 2.6655 0.0000", "0.0000 0.0000 10.0772"], "supercell_matrix": [[0, 4, 0], [2, -1, -1], [-5, -2, 0]], "nearest_image_Å": 12.3, "means_over_directions_in_r²SCAN": {"optical_permittivity": 6.64, "static_permittivity": 10.0, "mean_longitudinal_optical_phonon_meV": 121}, "masses_of_one_band_and_valley_in_HSE06": {"electron": {"density_of_states": 0.35, "harmonic_mean": 0.34}, "hole": {"density_of_states": 1.6, "harmonic_mean": 0.68}}}, "notes_on_the_results": {"notes_with_values_in_HSE06_unless_they_name_another_method": ["This B_C–S_C(+1) lies 0.04 eV above the lowest that was found at that charge. The level between the two charges' lowest states is at 2.95 eV from the valence band's edge."]}, "run_times": ["HSE06 relaxation and search for lower electronic states in our DFT code, 3 runs (160 atoms): 21 to 31 s each on one H100.", "HSE06 in our DFT code: both charges' relaxations, the points of both curves, and the searches for lower electronic states (160 atoms): 167 s on one H100.", "HSE06 relaxation of the perfect supercell, and band edges in the primitive cell, in our DFT code (160 atoms): 12 s on one H200.", "HSE06 electron–phonon couplings with the band edges in our DFT code (160 atoms): 77 s on one H100.", "DD-r²SCAN in our DFT code: both charges' relaxations, the points of both curves, and the searches for lower electronic states (160 atoms): 238 s on one H100.", "DD-r²SCAN relaxation of the perfect supercell, and band edges in the primitive cell, in our DFT code (160 atoms): 15 s on one H100.", "HISS in our DFT code: both charges' relaxations, the points of both curves, and the searches for lower electronic states (160 atoms): 225 s on one H100.", "HISS relaxation of the perfect supercell, and band edges in the primitive cell, in our DFT code (160 atoms): 33 s on one H200.", "r²SCAN in our DFT code: both charges' relaxations, the points of both curves, and the searches for lower electronic states (160 atoms): 916 s on 32 vCPUs (AMD EPYC 9755).", "r²SCAN relaxation of the perfect supercell, and band edges in the primitive cell, in our DFT code (160 atoms): 17 s on 32 vCPUs (AMD EPYC)."]}